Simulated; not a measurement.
{"material": "amorphous In₇₉Zn₁₁Zr₁₀ oxide", "nominal_atomic_percent": {"In": 31.66, "O": 59.92, "Zn": 4.41, "Zr": 4.01}, "how_its_cells_were_made": "The learned potential PET-MAD-S 1.6 cooled 6 melts of about 101 atoms (starting temperature 3100 to 3500 K) at 69 to 700 K/ps, with its pressure corrected to DFT's, to 45% of their starting temperature, and then to 300 K in a few ps. VASP, in r²SCAN+rVV10 without spin, then relaxed each glass's atoms and volume at 0 K. Springs kept the hot anions from pairing. So fast a quench leaves more disorder than a real glass has, and the composition may really crystallise or unmix.", "cell": "Number 6 of 6. One cell's values scatter about the glass's.", "atoms_in_the_cell": {"In": 32, "O": 61, "Zn": 5, "Zr": 4}, "structure": {"method": "A learned potential's quench, last relaxed in r²SCAN+rVV10 by our DFT code.", "cubic_cell_side_angstrom": 10.981, "positions_angstrom": {"In": [[5.4, 4.4, 9.34], [7.43, 2.64, 0.4], [6.48, 9.48, 10.22], [6.42, 6.44, 1.57], [2.66, 0.37, 2.93], [4.22, 8.68, 2.41], [5.12, 5.57, 4.41], [3.28, 9.58, 8.13], [1.58, 2.41, 0.66], [4.82, 2.33, 6.17], [8.11, 0.23, 5.51], [2.32, 5.88, 2.11], [6.98, 1.21, 8.34], [7.7, 4.72, 6.28], [9.89, 0.37, 9.83], [9.85, 3.53, 9.22], [0.02, 5.99, 6.54], [5.69, 7.11, 7.61], [10.01, 2.66, 5.87], [1.87, 1.88, 7.89], [0.37, 10.62, 5.41], [2.48, 8.26, 5.36], [6.83, 0.06, 2.05], [2.0, 3.2, 4.62], [7.91, 6.32, 9.78], [7.84, 7.68, 4.44], [3.82, 7.15, 10.35], [10.28, 1.04, 2.38], [9.81, 4.95, 1.14], [9.29, 8.77, 0.85], [4.29, 1.59, 10.18], [5.45, 9.8, 5.39]], "O": [[5.83, 4.64, 2.6], [9.86, 6.6, 10.69], [0.97, 1.66, 5.91], [2.07, 6.38, 6.07], [10.39, 7.49, 7.9], [8.49, 1.95, 9.74], [2.06, 9.98, 6.52], [5.74, 9.57, 1.24], [1.92, 6.37, 10.94], [10.91, 1.78, 8.6], [9.64, 4.32, 7.33], [2.94, 9.96, 1.42], [5.92, 7.48, 3.4], [6.43, 6.47, 5.75], [0.41, 0.62, 0.39], [6.92, 5.24, 8.15], [3.77, 9.83, 4.14], [3.53, 1.56, 1.21], [7.98, 10.4, 8.89], [8.65, 3.78, 4.63], [7.55, 9.11, 6.03], [10.13, 9.26, 9.69], [6.12, 0.62, 10.31], [3.76, 2.0, 4.02], [8.27, 5.62, 2.43], [0.73, 10.36, 3.29], [0.3, 8.41, 5.08], [4.1, 5.89, 8.53], [5.33, 2.58, 8.33], [0.31, 4.3, 5.11], [2.97, 3.32, 6.66], [9.77, 10.5, 6.76], [0.17, 3.85, 10.9], [8.34, 4.43, 10.56], [5.88, 3.88, 5.44], [2.85, 4.07, 1.23], [7.54, 7.91, 0.29], [4.19, 6.87, 1.4], [4.36, 8.41, 6.55], [5.66, 0.47, 6.64], [1.18, 2.09, 2.78], [9.22, 8.4, 3.0], [1.04, 5.6, 8.53], [3.36, 4.69, 3.7], [0.16, 5.99, 2.58], [2.11, 8.68, 9.63], [5.39, 3.26, 0.11], [9.16, 6.36, 5.43], [7.42, 7.87, 8.49], [9.1, 2.84, 1.8], [8.78, 10.86, 1.18], [6.4, 2.08, 2.24], [3.13, 0.5, 8.82], [4.86, 8.61, 9.22], [6.79, 10.63, 4.03], [5.87, 6.09, 10.53], [2.34, 7.64, 3.29], [0.36, 8.51, 1.0], [9.72, 0.98, 4.41], [2.57, 2.92, 9.69], [8.11, 1.94, 6.71]], "Zn": [[7.59, 3.62, 3.08], [1.84, 4.66, 10.06], [2.72, 5.17, 7.37], [1.52, 9.91, 0.22], [9.87, 5.22, 3.95]], "Zr": [[9.0, 8.95, 7.75], [0.45, 7.4, 9.7], [4.41, 3.18, 2.24], [0.29, 8.21, 3.09]]}}, "density": {"method": "The volume that VASP's r²SCAN+rVV10 gave after the learned potential's quench.", "known_error": "It was 4% from the measured density (root mean square) in 45 oxide glasses and dense films.", "g_per_cm3": 6.7}, "thermal_conductivity": {"method": "Calculated by the harmonic theory of Allen and Feldman, in r²SCAN+rVV10 without spin, by our plane-wave PAW DFT code. That relaxed the cell's atoms again at its volume, to 0.003 eV/Å, and found its force constants by perturbation theory, at 500 eV and Γ. They were interpolated to 4×4×4 wavevectors, with the long-ranged forces of the Born charges. A mode's diffusivity sums its couplings to the others by the heat flux, and we gave that sum's delta function a Gaussian's standard deviation of 0.96 meV, which is four spacings of the lower half of the modes. The modes have Bose–Einstein statistics, and the structure is frozen at every temperature. Anharmonicity, the long free paths of sound waves, any electrons' heat and a film's interfaces are left out.", "known_error": "It usually reads low, and it failed its check on films. For about 55 bulk oxide glasses at room temperature, it gave a median 0.8 of the measured value, and 0.65 to 1.1 for eight in ten. About a quarter of those were measured as diffusivities, which we multiplied by our own heat capacities. For 19 oxide and nitride films the median was 0.8 too, but that range was 0.5 to 1.6, and it predicted the changes between one laboratory's films no better than assuming none. In–Zn and In–Ga–Zn oxides read 0.45 to 0.75, and no oxide of Hf or Zr could be checked. Other temperatures are nearly unchecked, and the cold values can be much lower still, as Si₃N₄'s was at 100 K.", "at_300_k_w_per_m_k": 0.893, "along_x_y_and_z_at_300_k_w_per_m_k": [0.94, 0.894, 0.845], "by_temperature_w_per_m_k": {"100 K": 0.493, "150 K": 0.656, "200 K": 0.767, "250 K": 0.842, "300 K": 0.893, "400 K": 0.953, "500 K": 0.985, "600 K": 1.0}}, "dielectric_response": {"method": "Perturbation theory in r²SCAN+rVV10 by our DFT code, on a shifted 2×2×2 mesh, with the ions' part from the harmonic modes at Γ. One soft mode can dominate that part in a cell.", "known_error": "These weren't themselves checked against measurements. In 356 oxide cells both constants were a median 2% above those of a method in VASP, whose static constant erred by about 25% against measured oxides. That one was 1.6 to 1.8 times too high for five of nine films with much La or Zr, and only 0.4 to 0.6 of the four highest measured constants, those of Nb₂O₅, SrTa₂O₆, LaLuO₃ and a bismuth borate.", "electronic_dielectric_constant": 4.57, "static_dielectric_constant": 18.0, "mean_born_charges_e": {"In": 3.29, "O": -2.23, "Zn": 2.15, "Zr": 5.04}}, "notes_on_the_results": {"remarks": ["4 of the 6 melts showed Bragg peaks at first, and ended amorphous only when cooled again, faster."]}, "run_times": ["r²SCAN+rVV10 relaxation, perturbation theory with a field and Allen–Feldman sums in our DFT code (102 atoms): 693 s on 16 vCPUs (AMD EPYC)."]}